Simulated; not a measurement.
{"formula": "K3Ni2AsO6", "space_group": "C2/m", "property": "relaxed structure and formation energy", "method": {"name": "r²SCAN+U (U = 2.4 eV on Ni)", "program": "dft", "known_error": "On oxides and halides with a U in our tests, it missed measured formation enthalpies by 0.03 eV per atom and volumes by 1% on average. Its competing phases and elements may have used any of our builds. Put on one zero, their energies agreed within 0.13 meV per atom in nine of ten, but about one magnetic run in fifty ended in another state."}, "notes": ["The hull is built from a list of measured and predicted phases of these elements, in the same method. Most of those were relaxed by a learned potential and then loosely by DFT, which in a few left the potential's cell as it was.", "The energies of the metals with a U, and of O₂, F₂ and Cl₂, each have a shift that is fitted to measured formation enthalpies.", "A label such as K1 counts that element's sites, in the structure's order.", "The formation energy is relative to bcc K, Ni's fitted energy, black As (not its usual form) and O₂'s fitted energy.", "Our list of phases has no other structure of this formula, so none was compared.", "Its gap is called direct or indirect in the zone of the magnetic cell, which is twice as large as the crystal's primitive cell and folds its bands.", "In our tests on oxides of divalent Mn or Ni, the gap in r²SCAN with a U was mostly too narrow, by up to 1.8 eV.", "r²SCAN+U can choose the wrong magnetic order, or give one to a crystal that really has none."], "structure": {"cell": {"a": 5.297, "b": 9.174, "c": 6.186, "beta": 106.44}, "sites": [["K", "2a", 0, 0, 0], ["K", "4g", 0, 0.324, 0], ["As", "2d", 0, 0.5, 0.5], ["Ni", "4h", 0, 0.1663, 0.5], ["O", "4i", 0.2593, 0, 0.6743], ["O", "8j", 0.2071, 0.3503, 0.6701]], "relaxed_in": "r²SCAN+U (U = 2.4 eV on Ni)", "before_relaxation": {"source": "a guess, made by putting other elements into a known structure and scaling its cell", "space_group": "C2/m", "cell": {"a": 5.575, "b": 9.661, "c": 5.855, "beta": 108.35}, "sites": [["K", "2a", 0, 0, 0], ["K", "4g", 0, 0.3264, 0], ["As", "2d", 0, 0.5, 0.5], ["Ni", "4h", 0, 0.1665, 0.5], ["O", "4i", 0.2358, 0, 0.7101], ["O", "8j", 0.2367, 0.3329, 0.709]]}}, "values": {"formation_energy_eV_per_atom": -1.52, "energy_above_hull_meV_per_atom": 194, "band_gap_eV": 3.27, "gap_is_direct": true, "least_direct_gap_eV": 3.27, "density_g_per_cm3": 4.67, "volume_Å3_per_atom": 12.01, "magnetic_order": "antiferromagnetic", "kind_of_order_is_decided_in_this_method": true, "net_moment_μB_per_formula_unit": 0.0, "dimensions_of_bonding": 3, "is_polar": false, "nearest_neighbours_Å": {"As–O": 1.88, "Ni–O": 2.11, "K–O": 2.58}, "neighbours": {"K1": "6 O (4 at 2.58 and 2 at 2.74 Å)", "K2": "6 O (2 at 2.59, 2 at 2.61 and 2 at 2.71 Å)", "As": "6 O (4 at 1.88 and 2 at 1.89 Å) [AsO₆ octahedron, angles 86 to 94°]", "Ni": "6 O (2 at 2.11, 2 at 2.12 and 2 at 2.13 Å) [NiO₆ octahedron, angles 75 to 99°]", "O1": "1 As at 1.89 Å, 2 Ni at 2.13 Å and 3 K (2 at 2.61 and 1 at 2.74 Å)", "O2": "1 As at 1.88 Å, 2 Ni at 2.11 and 2.12 Å and 3 K (1 at 2.58, 1 at 2.59 and 1 at 2.71 Å)"}, "shortest_distances_of_other_pairs_Å": {"K–K": 2.97, "Ni–Ni": 3.05, "K–Ni": 3.41}, "lowest_mixture_of_other_formulas": [{"formula": "K3AsO4", "space_group": "Pnma", "share_of_atoms": 0.667, "formation_energy_eV_per_atom": -1.954, "structure_is_by_analogy": true}, {"formula": "NiO", "space_group": "Fm-3m", "share_of_atoms": 0.333, "formation_energy_eV_per_atom": -1.234, "structure_is_from": "the Materials Project"}], "energy_above_that_mixture_meV_per_atom": 194}, "notes_on_the_results": {"notes": ["DFT reaches this structure both by itself and after a learned potential has taken the relaxation's first steps. No distortion of lower symmetry was looked for, except any that an order of spins or orbitals brings, so the crystal may be unstable against one.", "Through its 6 O, As shares edges with 6 Ni. Through its 6 O, Ni shares edges with 3 As and 3 Ni. That count leaves out K.", "Occupations of the d shells' natural orbitals, out of 1 for each spin, with U = 2.4 eV on Ni: Ni, majority 1.00 × 4, 0.99 and minority 1.00 × 2, 0.99, 0.15 × 2."]}, "run_times": {"relaxation_and_ground_state": ["The learned potential PET-OMat, first guess at the structure, which DFT may not use (12 atoms): 8 s on 4 vCPUs (AMD EPYC).", "r²SCAN+U single point, 14 runs: from 11 s (12 atoms, 45 k-points, light settings) to 30 s (24 atoms, 30 k-points, spin-polarised, light settings) on 4 vCPUs (Intel Xeon), summing to 5.1 min.", "r²SCAN+U single point, 7 runs (spin-polarised): from 7 s (24 atoms, 24 k-points, light settings) to 43 s (24 atoms, 147 k-points) on 16 vCPUs (Intel Xeon), summing to 1.9 min.", "r²SCAN+U relaxation, 3 runs (12 atoms, spin-polarised): from 11 s (63 k-points, 5 steps) to 21 s (4×4×4 k-mesh, 6 steps) on 16 vCPUs (Intel Xeon), summing to 43 s.", "r²SCAN+U single point with band energies, 2 runs (24 atoms, 147 k-points, spin-polarised): 23 s (bands at 5 k-points) and 72 s (bands at 78 k-points) on 16 vCPUs (Intel Xeon).", "Together these used 89 vCPU-minutes."]}}